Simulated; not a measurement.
{"formula": "Mg2Ag5Zn5", "space_group": "C2/m", "property": "Bader charges", "method": {"name": "r²SCAN, with Bader's analysis of the density", "program": "our DFT code", "known_error": "In our tests on over 100 crystals, our DFT code's and VASP's mean charges of an element differed by 0.01 e in the median, and by about 0.3 e at most, in perchlorates, where our DFT code's match a calculation with all the electrons."}, "notes": ["Sites are numbered by element in the order of the structure's list, and are given only where an element's atoms differ by 0.05 e or more.", "A Bader charge is not an oxidation state: in a salt it's usually smaller, and in an alloy it also counts how the atoms share the space.", "Our own script averages the atoms' charges, and gives any maximum of the density on a bond between two like atoms of a non-metal or metalloid to those atoms.", "Electrons between the atoms, as in an electride, count as an atom's unless the density has a maximum there."], "structure": {"cell": {"a": 12.79, "b": 3.577, "c": 9.579, "beta": 118.39}, "sites": [["Mg", "4i", 0.4144, 0, 0.7463], ["Ag", "2a", 0, 0, 0], ["Ag", "4i", 0.0887, 0, 0.7554], ["Ag", "4i", 0.1649, 0, 0.5106], ["Zn", "2d", 0, 0.5, 0.5], ["Zn", "4i", 0.2509, 0, 0.238], ["Zn", "4i", 0.3311, 0, 0.9956]], "relaxed_in": "r²SCAN", "starting_structure": "a calculated one from the Alexandria database"}, "values": {"mean_charges_e": {"Mg": 1.58, "Ag": -0.64, "Zn": 0.01}, "charges_of_unlike_sites_e": {"Ag1": -0.88, "Ag2": -0.56, "Ag3": -0.6, "Zn1": 0.16, "Zn2": -0.08, "Zn3": 0.03}, "mean_basin_volumes_Å3": {"Mg": 5.9, "Ag": 20.9, "Zn": 15.3}}, "ground_state": {"method": "r²SCAN", "program": "our DFT code", "energy_above_hull_meV_per_atom": 30, "magnetic_order": "none"}, "run_times": {"this_property": ["Our DFT code, r²SCAN single point with Bader charges (12 atoms, 480 k-points): 12 s on 16 vCPUs (AMD EPYC)."]}}